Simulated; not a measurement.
{"formula": "SrNi2P", "space_group": "R-3m", "property": "orbital make-up of the electronic states", "method": {"name": "r²SCAN, with Löwdin's projections of the states", "program": "our DFT code", "known_error": "In our tests on 61 crystals, our DFT code and VASP agreed within 0.05 eV on a centre and 1 point on a share nine times in ten, but another choice of orbitals often changes a share by 10 to 60% of itself, and typically moves a centre by 0.1 eV, or by 0.3 for an early metal's d and 0.7 for a metal's p."}, "notes": ["Our DFT code projects the states on free atoms' orbitals, made orthogonal by Löwdin's method, and our own script averages over energy, so counts and shares are approximate.", "A shell's centre is the mean energy of the middle 80% of its filled states, over all its element's atoms, and its marks are the means around their 10% and 90% points. Its count includes its share of the bonds, so a formally empty shell has one too.", "Energies are from the Fermi level, and states are counted down to −12 eV, or −17 for P 3p. A shell may have gaps between its marks, so its centre is a mean and needn't be a level. Weight in a distant band can pull a mark far out, and the centre too.", "Densities of states are of both spins, and are converged to about 5%, except beside narrow peaks and in dips. Those at the Fermi level are averaged over about 0.1 eV, so beside a steep edge they take in its tail.", "The rest of the states lies in shells that aren't named, such as most elements' outer s, or in no orbital, as between the atoms. Most metals' empty p shells aren't projected on, so their neighbours' counts and shares take in part of that weight.", "The empty d shell of Sr is projected on for the shares, and not for the counts.", "The d shell of Sr is wide enough to take in part of the neighbours' states, so its weight at the Fermi level can be too high."], "values": {"filled_shells": {"Ni 3d": {"electrons_per_atom": 9.0, "centre_eV": -2.11, "lower_mark_eV": -4.0, "upper_mark_eV": -0.9}, "P 3p": {"electrons_per_atom": 4.2, "centre_eV": -4.73, "lower_mark_eV": -6.7, "upper_mark_eV": -1.3}}, "states_at_the_fermi_level_per_eV_per_atom": 0.49, "mean_states_per_eV_per_atom_in_ranges_from_the_fermi_level": {"−1.5 to 0 eV": 1.09, "−0.3 to 0 eV": 0.54, "0 to 0.3 eV": 0.47, "0 to 1.5 eV": 0.53}, "shares_at_the_fermi_level_percent": {"Ni 3d": 59, "P 3p": 17, "Sr 4d": 13, "the rest": 11}, "states_at_the_fermi_level_per_eV_per_atom_of_its_element": {"Sr 4d": 0.26, "Ni 3d": 0.58, "P 3p": 0.33}}, "structure": {"cell": {"a": 3.92, "c": 15.623}, "sites": [["Sr", "3a", 0, 0, 0], ["Ni", "6c", 0, 0, 0.1912], ["P", "3b", 0, 0, 0.5]], "relaxed_in": "r²SCAN", "starting_structure": "a calculated one from the Alexandria database"}, "ground_state": {"method": "r²SCAN", "program": "our DFT code", "energy_above_hull_meV_per_atom": 134, "magnetic_order": "none"}, "notes_on_the_results": {"notes": ["Within 1.5 eV of the Fermi level the density of states, per eV and atom and averaged over about 0.1 eV, is highest (2.75) at −1.25 eV. It stays above half of that from −2.08 to −1.07 eV, which reaches beyond those 1.5 eV. Within 1.5 eV of the Fermi level it is lowest (0.32) at +0.40 eV."]}, "run_times": {"this_property": ["Our DFT code, r²SCAN single point with density of states, 2 runs (4 atoms, 11×11×11 k-mesh, 20×20×20 k-mesh for the density of states): 10 to 13 s each on 16 vCPUs (AMD EPYC).", "Of these, the runs added for the analysis of the shells (methods run: r²SCAN) used 2.7 vCPU-minutes.", "Of these, the runs added for the analysis of the Fermi level (methods run: r²SCAN) used 3.5 vCPU-minutes.", "A calculation may also rest on runs that weren't added for it."]}}